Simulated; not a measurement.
{"title": "P in place of C, by its depth in H-covered 4H-SiC(0001)", "sort": "surface segregation", "process": "epitaxy on 4H-SiC from the vapour, or its doping, pretreatment or contamination", "equation": "P (deep) + C (shallow) → P (shallow) + C (deep)", "surface": "H-covered 4H-SiC(0001): the face that ends in Si. Each dangling bond bears H.", "series": [{"series": "surface segregation, as its sublattice changes (dopant: P; crystal: 4H-SiC; face: (0001); cover: H)", "what_changes": "its sublattice", "here": "C sites"}, {"series": "surface segregation, as the dopant changes (its sublattice: C sites; crystal: 4H-SiC; face: (0001); cover: H)", "what_changes": "the dopant", "here": "P"}, {"series": "surface segregation, as the face changes (dopant: P; its sublattice: C sites; crystal: 4H-SiC; cover: H)", "what_changes": "the face", "here": "(0001)"}], "method": {"slab": "The slab has 10 atomic layers, and was built at the bulk's r²SCAN+rVV10 lattice constants. Its lowest two layers are held, as is the underside's ending of H. The top's reconstruction and cover were chosen, and weren't tested against others. The dopant was relaxed from the lattice's sites. No other form, such as an interstitial, was searched for. For this record DFT relaxed all but the 36 held atoms of the slab's 144 (Si₆₀PC₅₉H₂₄), in a periodic cell of 10.65 by 10.65 Å at 120° (0.98 nm²) that is 25 Å high. Any DFT that went into making the slab beforehand, as for its lattice constants, was done in our DFT code, another plane-wave PAW code.", "dft": "Plane-wave PAW DFT in VASP 6.6.1, with a cutoff of 500 eV, a 2×2 mesh of k-points shifted from Γ by 0.5 and 0.5 of a step, Gaussian smearing of 0.02 eV and a dipole correction. The PAW datasets are VASP's C_GW_new, H_GW, P_h and Si, whose projectors are applied in real space on slabs. Structures were converged on r²SCAN+rVV10's own forces, to 0.03 eV/Å unless a doubt says otherwise, by our optimiser, in which a learned potential only chooses the next point. Each energy is then a single point from a fresh start, with its total moment held at a whole number. Where a closed shell on a slab had orbitals that polarise easily, or a narrow gap, a start with opposed moments was tried too, and a triplet if that won, if the gap was narrow or, in r²SCAN+rVV10, if one atom had filled and empty levels close together. A molecule with a small gap was tried at other total moments. Other methods began from r²SCAN+rVV10's moments, and on a slab kept an open shell's total. The lowest state is given, and that search can miss a lower one. The values in HSE06-D3(BJ), rev-vdW-DF2 and RPBE are such single points on r²SCAN+rVV10's structures, and not those methods' own minima or saddles. RPBE has no dispersion term, so can put a state that dispersion binds, as it does a large adsorbed molecule, far too high. Short launches in RPBE start each run, seed its spins, and print the charges of r²SCAN+rVV10's orbitals, which they then hold still. Their energies and forces, of which VASP can warn, aren't used.", "search": "Each slab was relaxed by DFT from the built lattice, with no search for rebuilt forms, so a lower form may exist."}, "known_errors": ["This sort of step missed our check against measurements. Against 6 measured segregation enthalpies on Si(001) and Ge(001), r²SCAN+rVV10 was off by 0.29 eV on average (53% of their mean size), and too low in 4. On the same structures the error was 0.30 eV (53%) in HSE06-D3(BJ), 0.26 eV (47%) in rev-vdW-DF2, 0.28 eV (51%) in RPBE. Of 9 differences over 0.3 eV between those cases, r²SCAN+rVV10 had the right sign in 8, and was off by 0.39 eV (72%) on average. The references are all one laboratory's, from growth that may not have reached equilibrium, and no compound was checked. These checks, and any counts of repeated searches, are from calculations in our DFT code, another code. On our DFT code's structures for 81 cases, VASP's barriers and energies differed from that code's by a mean 0.016 eV in r²SCAN+rVV10 (1.4% of their mean size), by 0.009 eV or less in HSE06-D3(BJ) and RPBE (under 1%), and by 0.031 eV in rev-vdW-DF2 (3%). In the 38 quickest of 64 cases that were repeated whole, r²SCAN+rVV10's values differed by a median 0.013 eV (1%). But three of those searches ended with another path or site, and had values up to fourfold, or 1.5 eV, apart.", "In our DFT code, a finer k-mesh moved barriers and reaction energies by under 0.01 eV on average (under 1%), and by 0.17 eV at most.", "Segregation energies can depend more on the k-mesh than that average, where the dopant gives a carrier. A dopant can also give its carrier to the surface's own states, and its energy then needn't have levelled off by the deep reference's layer. Those tests were in our DFT code.", "Energies are electronic ones, extrapolated to no smearing, with no zero-point, thermal or entropy terms and no spin–orbit coupling. They hold for this slab and coverage, and the slab's size wasn't varied for this case."], "doubts": ["Some of these results are doubtful; see the notes after them."], "values": [{"quantity": "segregation energy to the second atomic layer", "definition": "The neutral slab's energy with the P atom there, less that with it in the sixth atomic layer, so it's negative where the shallower site is favoured. There is one P atom to 98 Å² of the face, so neither state is the dilute bulk's. The polytype's hexagonal and cubic sites alternate with depth, so a value may include their difference.", "eV": {"r²SCAN+rVV10": -0.63, "HSE06-D3(BJ)": -0.52, "rev-vdW-DF2": -0.55, "RPBE": -0.56}, "agreement": "The slab's 3 methods with dispersion agree on the sign, and span 0.11 eV, or 17% of r²SCAN+rVV10's value. RPBE, without dispersion, has the same sign as r²SCAN+rVV10."}, {"quantity": "segregation energy to the fourth atomic layer", "definition": "As for the value before, at this site.", "eV": {"r²SCAN+rVV10": -0.11, "HSE06-D3(BJ)": -0.07, "rev-vdW-DF2": -0.11, "RPBE": -0.12}, "agreement": "The slab's 3 methods with dispersion agree on the sign, and span 0.04 eV, or 36% of r²SCAN+rVV10's value. RPBE, without dispersion, has the same sign as r²SCAN+rVV10."}], "notes": ["HSE06-D3(BJ)'s values, and any that build on them, are less sure for the state “P in the second atomic layer”, the state “P in the fourth atomic layer” and the state “P in the sixth atomic layer”, where r²SCAN+rVV10's gap is under 0.3 eV, since exact exchange on so few k-points can open a false gap.", "HSE06-D3(BJ)'s exact exchange is on VASP's coarser grid (PRECFOCK = Fast). "], "states": {"about": "All of these are r²SCAN+rVV10's, unless a key names another method. An atom's number is its place in the cell, and a bonded neighbour is any atom within about 1.3 times the sum of the covalent radii, which at a saddle can be a mere contact. An atom's moment is that within its Voronoi cell. A slab's gap and edges are those of the whole thin slab at its k-points, surface states and underside included, so they aren't the material's own. Those points omit Γ, so they can overstate even the slab's gap, and serve only to compare states. The dipole is the whole cell's, and is positive where its positive end is on top. Bader's charges are from VASP's smooth valence density, in basins that critic2 found, and in tests lay up to 0.23 e from those of our DFT code (about 6% of Si's, and 10% of H's). ", "each": [{"state": "P in the second atomic layer", "formula": "Si₆₀PC₅₉H₂₄", "forms_relaxed_by_dft": 1, "bonded_neighbours_Å": {"P15": "Si3 2.17, Si1 2.17, Si5 2.17, Si27 2.27"}, "bader_charges_e": {"P15": -1.96}, "moments_muB": {"cell": 1.0}, "gap_eV": {"r²SCAN+rVV10": 0.0, "HSE06-D3(BJ)": 0.0}, "dipole_e_Å": -0.87, "positions_Å": "Si1 1.94 -0.29 17.94; Si3 -1.22 1.54 17.94; Si5 1.95 3.37 17.94; P15 0.89 1.54 17.42; Si27 0.89 1.54 15.15"}, {"state": "P in the fourth atomic layer", "formula": "Si₆₀PC₅₉H₂₄", "forms_relaxed_by_dft": 1, "bonded_neighbours_Å": {"P39": "Si30 2.15, Si27 2.15, Si25 2.15, Si51 2.16"}, "bader_charges_e": {"P39": -2.04}, "moments_muB": {"cell": 1.0}, "gap_eV": {"r²SCAN+rVV10": 0.0, "HSE06-D3(BJ)": 0.0}, "dipole_e_Å": -0.99, "positions_Å": "Si25 3.68 -0.21 15.40; Si27 0.64 1.55 15.40; Si30 3.68 3.30 15.40; P39 2.67 1.55 14.68; Si51 2.67 1.54 12.52"}, {"state": "P in the sixth atomic layer", "formula": "Si₆₀PC₅₉H₂₄", "forms_relaxed_by_dft": 1, "bonded_neighbours_Å": {"P63": "Si75 2.14, Si49 2.14, Si53 2.15, Si51 2.15"}, "bader_charges_e": {"P63": -2.07}, "moments_muB": {"cell": 1.0}, "gap_eV": {"r²SCAN+rVV10": 0.0, "HSE06-D3(BJ)": 0.0}, "dipole_e_Å": -1.06, "positions_Å": "Si49 -0.12 -0.21 12.86; Si51 2.91 1.54 12.86; Si53 -0.12 3.29 12.86; P63 0.89 1.54 12.15; Si75 0.89 1.54 10.01"}]}, "notes_on_the_results": {"doubts": ["In the state “P in the second atomic layer”, the state “P in the fourth atomic layer” and the state “P in the sixth atomic layer” the slab has no gap over its k-points, as where a carrier spreads through it, so its total moment is only the one that was imposed. "]}, "run_times": ["r²SCAN+rVV10 relaxation in VASP, with the learned potential PET-MAD choosing the steps, 3 runs (144 atoms): 1,736 to 2,099 s each on 32 vCPUs (AMD EPYC).", "r²SCAN+rVV10 single point in VASP, after a rough start in RPBE, 3 runs (144 atoms): 633 to 1,145 s each on 32 vCPUs (AMD EPYC, Intel Xeon).", "rev-vdW-DF2 single point in VASP, after a rough start in RPBE, 3 runs (144 atoms): 425 to 867 s each on 32 vCPUs (AMD EPYC, Intel Xeon).", "RPBE single point in VASP, after a rough start in RPBE, 3 runs (144 atoms): 352 to 443 s each on 32 vCPUs (AMD EPYC).", "HSE06-D3(BJ) single point in VASP, after a rough start in RPBE, 3 runs (144 atoms): 2,855 to 14,633 s each on 32 vCPUs (AMD EPYC, Intel Xeon)."]}